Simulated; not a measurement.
{"formula": "UBr2Cl", "space_group": "Cmcm", "property": "refractive index and optical absorption", "method": {"name": "r²SCAN+rVV10 by independent particles, moved to HSE06's gap, without excitons, local fields, phonons or spin–orbit coupling", "program": "dft", "known_error": "We have no test on magnets, and in our tests on 54 other crystals with direct gaps over 1.2 eV, it missed the refractive index measured below the gap by 3% on average."}, "notes": ["Spin–orbit coupling, which is left out, splits a partly filled f shell, and may change the gap and this spectrum markedly.", "The onsets share the error of HSE06's gap. We have no test on such magnets, and in our tests on four magnetic dioxides of actinides HSE06 missed the measured gap by 0.3 eV on average.", "Coordinates of k are in the reciprocal axes of the conventional cell.", "The remaining notes are on the crystal's structure and ground state.", "A partly filled 5f shell has several states in r²SCAN, and a calculation can end in one that is up to 0.1 eV per atom above the lowest, with another gap and another ranking of the magnetic orders.", "The ground state's moments on uranium are the spins alone, without the orbital moments that spin–orbit coupling brings. The real moments on uranium, and their order, may be quite different, or they may vanish.", "r²SCAN puts the filled 5f levels of uranium too high and the empty ones too low, so the real gap may be much wider than r²SCAN's, as it was by 1.5 to 2 eV in our tests of three dioxides.", "r²SCAN+rVV10 can choose the wrong magnetic order, or give one to a crystal that really has none."], "caution": "Some of these results are doubtful; see the notes after them.", "structure": {"cell": {"a": 4.071, "b": 12.448, "c": 9.111}, "sites": [["U", "4c", 0, 0.24, 0.25], ["Br", "8f", 0, 0.14, 0.5634], ["Cl", "4c", 0, 0.5892, 0.25]], "relaxed_in": "r²SCAN+rVV10", "starting_structure": "a calculated one from the Open Quantum Materials Database"}, "values": {"refractive_index_at_long_wavelengths": 2.11, "electronic_permittivity": 4.45, "refractive_index_at_589_nm": 2.42, "refractive_index_at_589_nm_by_polarisation": {"along a": 3.03, "along b": 2.01, "along c": 2.22}, "birefringence_at_long_wavelengths": 0.342, "birefringence_at_589_nm": 1.018, "abbe_number": null, "onset_of_direct_absorption_at_1_per_μm_eV": 1.86, "onset_above_band_gap_eV": 0.04, "onset_of_direct_absorption_at_10_per_μm_eV": 2.17, "direct_absorption_at_589_nm_per_μm": 6.2, "efficiency_of_an_ideal_solar_cell_0.5_μm_thick_by_direct_absorption_percent": 24.9}, "ground_state": {"method": "r²SCAN+rVV10", "program": "dft", "energy_above_hull_meV_per_atom": 10, "magnetic_order": "ferromagnetic", "kind_of_order_is_decided_in_this_method": false}, "notes_on_the_results": {"notes": ["Every transition is moved up by 1.23 eV, which makes the least direct gap 1.85 eV, as in HSE06. The band gap in HSE06 is 1.82 eV, and without phonons nothing is absorbed between the two.", "The transition across r²SCAN+rVV10's least direct gap, at the zone-boundary point k = (0, 1, 0), is weak: its Kane energy 2|p|²/m is 0.51 eV, as a mean over polarisations (1.5 along a, 0.00 along b and 0.00 along c). That is summed over the 2 transitions within about 0.03 eV of the lowest. No transition at that point up to 3.0 eV higher has a mean Kane energy of 1 eV.", "Some polarisation reaches 1 per μm at 1.85 eV, and at 2.71 eV all of them do, a spread of 0.86 eV. By axis, it is first reached at 1.85 eV along a, 2.71 eV along b and 2.28 eV along c.", "Up to 9 eV, the mean ε₂, smoothed by 0.1 eV, has 5 peaks, of which the lowest in energy and the most prominent are 2.2 at 2.2 eV, 1.2 at 2.7 eV, 0.77 at 4.5 eV and 7.3 at 8.4 eV.", "Light of 589 nm lies above the direct gap, so the index there is the real part of a complex one, which we haven't tested and which can change fast with the wavelength. The mean index doesn't rise from 656 nm to 486, where it is 2.44 and 2.13, so it has no Abbe number.", "The mean indices, the absorption, its onsets and the efficiency are from n and k averaged over the three principal polarisations, whose permittivities are the eigenvalues of the complex tensor. The electronic permittivity is the mean of those eigenvalues in the static limit, and so needn't be the mean index squared. At 589 nm the three polarisations have indices of 2.01, 2.22 and 3.03, and coefficients 4πk/λ of 0.11, 0.26 and 18 per μm. Where the polarisations differ much, a real film or powder can be far from their mean, depending on its grains' size and orientation.", "Sunlight (AM1.5G) offers 19.1 mA/cm² above the band gap of 1.82 eV, of which a film 500 nm thick on a mirror, with no reflection at its front, absorbs 17.8. With only the radiative loss of a perfect absorber with that gap, a film's efficiency would be 24.9%. That is as uncertain as the absorption near the edge.", "The shift exceeds the gap that it corrects, so the strength of the absorption near the edge is uncertain. Where that absorption is strong, the index is uncertain too, even at long wavelengths. In a magnet one shift for all transitions is crude, and those within an ion's own shell, which colour many such crystals, are missing. Local fields would lower the index and the absorption most for light polarised perpendicular to its layers. In our tests on four layered semiconductors, that index less the one within the layers was 0.2 to 0.6 too high, so a large birefringence may be half the real one, and a small one many times too small or of the wrong sign. With uranium, spin–orbit coupling could lower the edge by anything from almost nothing to about 1.2 eV, and no value from this spectrum is corrected for that. If p, d or f levels of uranium form a band edge, spin–orbit coupling mixes them, which can brighten a weak or forbidden transition, though not one that parity forbids, and can shrink the spread between polarisations. r²SCAN+rVV10 misplaces the f levels of uranium, so the transitions from or to them are unreliable.", "The remaining notes are on the crystal's structure and ground state.", "The magnetic order is undecided, since the lowest states are too close to rank with confidence."]}, "run_times": {"this_property": ["HSE06 single point with band energies, 2 runs (8 atoms, 45 k-points, bands at 6 k-points, spin-polarised): 3.0 to 4.1 min each on 16 vCPUs (AMD EPYC).", "PBEsol+U single point, 2 runs (8 atoms, 12 k-points, spin-polarised): 7 to 8 s each on 4 vCPUs (AMD EPYC).", "PBEsol+U search for the lowest filling of the orbitals (8 atoms, 12 k-points, spin-polarised, light settings): 23 s on 4 vCPUs (AMD EPYC).", "r²SCAN+rVV10 single point with independent-particle optics, 2 runs (8 atoms, 160 k-points, spin-polarised): 98 s (1 k-point for the optics, 38 empty bands) and 15 min (66 empty bands, k·p interpolation between the k-points) on 4 vCPUs (AMD EPYC).", "Together these used 3.0 vCPU-hours."]}}